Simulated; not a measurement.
{"subject": "A step of wet etching: the Si–O bond of Si(C₆H₅)(OH)₂–OSiH₃, attacked in water by F⁻, with 3 further water molecules", "context": "The cluster is a free molecule that stands for one site of a low-k film or a silane's monolayer, with no lattice to hold it. The etchant is met in ammonium fluoride and buffered HF. Clusters and etchants are crossed systematically, so this needn't be a workable etch, and one step's rate isn't a film's etch rate.", "cluster_smiles": "O[Si:1](O)(c1ccccc1)[O:2][SiH3]", "etchant_smiles": "[F-:3]", "numbered_atoms": "1 is the centre, 2 leaves it, and 3 or an atom like it attacks. Protons on N, O, S and halogens are free to move, so the names are of the starting forms.", "total_charge": -1, "method": {"search": "A learned potential (OrbMol-v2), with a correction for the solvent that we fitted to DFT, searched at random for the complexes, intermediates and saddles, with protons passing directly or by way of the other molecules. It kept only paths on which the named etchant breaks the named bond, though a water may bind the centre too, and which leave the cluster's other bonds whole. So an attack by another of the molecules, on another bond or on a capping group may be faster. Most of that search ran on a quicker network that we taught to copy the potential, which then refined the lowest. All structures are closed shells, so no path by way of radicals, or of the solid's own electrons and holes, was searched.", "structures_and_vibrations": "B3LYP-D4 in PySCF, in a C-PCM continuum of water with SMD's radii (but at least 2 Å for metals), then converged the lowest candidates, followed each saddle downhill to both its ends by relaxations in short steps, and gave the vibrations, by differences of its forces. Its basis is def2-SVP on H to F, and def2-TZVP on heavier atoms without the main groups' f functions, with diffuse functions on N, chalcogens and halogens. Every structure, vibration and energy here is from DFT or beyond. ", "energies": "Final energies are single points by PySCF, in the def2-TZVPD basis with density fitting, in SMD's continuum of water at 25 °C, with SMD18's radii for Br and I and at least 2 Å for each metal. Elements past Kr have def2's scalar-relativistic core potentials, and there is no other relativity, no spin–orbit coupling and no counterpoise correction. The second continuum is C-PCM, with 1.2 times the van der Waals radii (1.32 Å for H, and at least 2.4 Å for metals) and no surface tensions. The values in a vacuum are on the same structures. There most ions with two or more negative charges don't bind their last electrons, which only the basis holds in. CCSD(T) is a composite estimate of its basis limit in a vacuum, with ωB97M-V's solvation energy added: Hartree–Fock in quadruple zeta, MP2's correlation extrapolated from triple and quadruple zeta (both by PySCF), and Psi4's DLPNO-CCSD(T) less its local MP2 in triple zeta, with its normal cut-offs, but for a tight one on pairs and looser ones on triples. The bases are jun-cc-pV(n+d)Z for H, B to F and Al to Cl, cc-pwCVnZ for the d block, and aug-cc-pwCVnZ less its highest diffuse shell for the heavier p block, with core potentials from Cu on. The d block's outer cores and the heavier p block's d shells are correlated, and other cores are frozen. On 14 small reactions of ours, the local approximation was 0.014 eV (0.6% of their mean size) from canonical CCSD(T) on average, and at most 0.04 eV (3%), and bound every complex a little too weakly.", "charges_and_bond_orders": "Charges, Wiberg's bond orders (both in intrinsic atomic orbitals) and frontier levels are ωB97M-V's in SMD. Atoms are numbered by their lines in that point's own structure, and angles are in degrees.", "free_energies": "A free energy adds to each method's energy the zero-point and thermal terms of a rigid rotor and harmonic oscillator, with Grimme's free-rotor entropy for soft modes, at 1 mol/L. Each state is the lowest arrangement that was found for it, with no symmetry number or entropy of conformers, so values are for one bond. Changes of conformer and of hydrogen bonds, the moves of protons away from an intermediate's centre or within the reactants' and products' complexes, and a metal's uptake of water are all taken to be fast.", "barriers_and_rates": "The barrier is the largest rise in free energy along the path, from the separate reactants, their complex, or any intermediate that is reached before that rise's top. B3LYP-D4, with estimated thermal terms, judges which minima off the path are so reached. But where such a minimum seemed deep enough to raise the barrier, and its way in lay within about 30 kJ/mol of that top, ωB97M-V at 25 °C settles it for all methods. Every method's barrier is along the path that is lowest by ωB97M-V, which needn't be its own lowest. Rates are Eyring's, with no tunnelling or recrossing. The continuum is that of pure water at 25 °C at every temperature, which is a rough stand-in for a hot or concentrated bath, and its own entropy is counted in the energy. Bringing molecules together costs a gas's entropy here, so a barrier from the separate reactants probably grows too fast with temperature, by roughly 15 kJ/mol in 100 K, and these rates give no reliable activation energy."}, "known_errors": "These calculations missed their check against measurements, in every method. On 31 measured rates of molecules in water, ωB97M-V's barriers are 13 kJ/mol (17%) off on average, which is over a hundredfold in rate. It orders 49 of 53 clearly different pairs of molecules' rates rightly, but its differences are about as far off as the measured ones are large. Against 19 etch rates of Si, Ge and their compounds, each taken as one site's barrier, it's 27 kJ/mol (30%) off, and orders only 16 of 21 clear pairs rightly, so it doesn't predict selectivities. Its 22 activation energies are 30 kJ/mol (51%) too low on average. No molecule tested an oxidation, fluoride's attack on Si, or any bond of Si or Ge but Si–O, and nothing tested HfO₂, ZrO₂, a low-k film or any III–V compound but AlN. For Si–O bonds, ωB97M-V's barriers are 13 kJ/mol (19%) too high on average for four methylsiloxanes with H₃O⁺ and OH⁻, but 30 (30%) too low against six etch rates of silica. In our own tests, three new searches in place of the one, with an earlier and less thorough way of following them up, moved 102 barriers by 4 kJ/mol (6%) on average, 13 of them by over 10, and by at most 26. Converging and vibrating the structures again in a triple-zeta basis on every atom moved 21 smaller cases' barriers by 1.2 kJ/mol (1.4%) on average, and by at most 4. The forces leave out the grid's response. Adding it, on a finer grid, moved 34 structures' free energies by 0.3 kJ/mol on average (0.4% of a typical barrier), and by at most 3.", "separate_reactants": {"about": "The zero of every level is the cluster alone at 1 mol/L, and the etchant together with its waters at 1 mol/L, each in the continuum.", "cluster": {"centre": "Si2", "centre's_charge": 1.84, "centre's_neighbours": [{"atoms": "Si2–O4", "group": "O(Si), which leaves", "length_ang": 1.632, "bond_order": 0.72, "charge": -1.02, "hydrogen_bonds_accepted": 0}, {"atoms": "Si2–O1", "group": "OH", "length_ang": 1.642, "bond_order": 0.77, "charge": -0.91, "hydrogen_bonds_accepted": 0, "angle_from_the_leaving_atom": 111}, {"atoms": "Si2–O3", "group": "OH", "length_ang": 1.648, "bond_order": 0.75, "charge": -0.91, "hydrogen_bonds_accepted": 0, "angle_from_the_leaving_atom": 103}, {"atoms": "Si2–C6", "group": "C(C)(C)", "length_ang": 1.848, "bond_order": 0.75, "charge": -0.46, "angle_from_the_leaving_atom": 111}], "highest_filled_eV": -9.468, "lowest_empty_eV": 0.739}, "etchant_with_its_waters": {"molecules": "F⁻ + 3 H₂O", "highest_filled_eV": -11.043, "imaginary_modes_counted_as_real_per_cm": ["44i"]}}, "mechanism": "associative: the centre takes a new group, and the bond breaks afterwards", "lowest_path_found": [{"point": "the reactants' complex", "molecules": "Si₂C₆H₁₀O₃ + F⁻ + 3 H₂O", "free_energy_at_25_C_kJ_per_mol": {"ωB97M-V": 10.4, "PBE0-D3(BJ)": 5.7, "r²SCAN-D4": 0.4, "LC-ωPBE-D3(BJ)": 14.9, "ωB97M-V in C-PCM": 7.1}, "energy_without_thermal_terms_by_ωB97M-V_kJ_per_mol": -68.4, "centre": "Si2", "centre's_charge": 1.83, "centre's_neighbours": [{"atoms": "Si2–O10", "group": "O(Si), which leaves", "length_ang": 1.637, "bond_order": 0.72, "charge": -1.01, "hydrogen_bonds_accepted": 0}, {"atoms": "Si2–O1", "group": "OH", "length_ang": 1.634, "bond_order": 0.78, "charge": -0.96, "hydrogen_bonds_accepted": 0, "angle_from_the_leaving_atom": 107}, {"atoms": "Si2–O3", "group": "OH", "length_ang": 1.641, "bond_order": 0.76, "charge": -0.94, "hydrogen_bonds_accepted": 0, "angle_from_the_leaving_atom": 106}, {"atoms": "Si2–C4", "group": "C(C)(C)", "length_ang": 1.861, "bond_order": 0.72, "charge": -0.46, "angle_from_the_leaving_atom": 110}]}, {"point": "saddle 1", "what": "Between the two ends of its descents, Si2–F12 forms.", "unstable_mode_per_cm": "111i", "that_mode_mostly_changes": ["Si2–F12"], "free_energy_at_25_C_kJ_per_mol": {"ωB97M-V": 29.9, "PBE0-D3(BJ)": 38.2, "r²SCAN-D4": 27.7, "LC-ωPBE-D3(BJ)": 38.6, "ωB97M-V in C-PCM": 34.8}, "energy_without_thermal_terms_by_ωB97M-V_kJ_per_mol": -48.8, "centre": "Si2", "centre's_charge": 1.8, "centre's_neighbours": [{"atoms": "Si2–O10", "group": "O(Si), which leaves", "length_ang": 1.698, "bond_order": 0.61, "charge": -1.03, "hydrogen_bonds_accepted": 0}, {"atoms": "Si2–O1", "group": "OH", "length_ang": 1.663, "bond_order": 0.73, "charge": -0.91, "hydrogen_bonds_accepted": 0, "angle_from_the_leaving_atom": 95}, {"atoms": "Si2–O3", "group": "OH", "length_ang": 1.664, "bond_order": 0.73, "charge": -0.91, "hydrogen_bonds_accepted": 0, "angle_from_the_leaving_atom": 96}, {"atoms": "Si2–C4", "group": "C(C)(C)", "length_ang": 1.866, "bond_order": 0.71, "charge": -0.43, "angle_from_the_leaving_atom": 100}, {"atoms": "Si2–F12", "group": "F", "length_ang": 2.115, "bond_order": 0.25, "charge": -0.65, "hydrogen_bonds_accepted": 2, "angle_from_the_leaving_atom": 175}]}, {"point": "intermediate 1", "what": "an adduct", "molecules": "Si₂C₆H₁₀O₃F⁻ + 3 H₂O", "free_energy_at_25_C_kJ_per_mol": {"ωB97M-V": 28.7, "PBE0-D3(BJ)": 35.5, "r²SCAN-D4": 27.2, "LC-ωPBE-D3(BJ)": 37.2, "ωB97M-V in C-PCM": 25.7}, "energy_without_thermal_terms_by_ωB97M-V_kJ_per_mol": -53.3, "centre": "Si2", "centre's_charge": 1.81, "centre's_neighbours": [{"atoms": "Si2–O10", "group": "O(Si), which leaves", "length_ang": 1.768, "bond_order": 0.52, "charge": -1.02, "hydrogen_bonds_accepted": 1}, {"atoms": "Si2–O1", "group": "OH", "length_ang": 1.687, "bond_order": 0.71, "charge": -0.9, "hydrogen_bonds_accepted": 0, "angle_from_the_leaving_atom": 90}, {"atoms": "Si2–O3", "group": "OH", "length_ang": 1.7, "bond_order": 0.67, "charge": -0.88, "hydrogen_bonds_accepted": 1, "angle_from_the_leaving_atom": 90}, {"atoms": "Si2–C4", "group": "C(C)(C)", "length_ang": 1.881, "bond_order": 0.7, "charge": -0.41, "angle_from_the_leaving_atom": 94}, {"atoms": "Si2–F12", "group": "F", "length_ang": 1.782, "bond_order": 0.45, "charge": -0.67, "hydrogen_bonds_accepted": 0, "angle_from_the_leaving_atom": 176}]}, {"point": "saddle 2", "what": "Between the two ends of its descents, Si2–O10 breaks.", "unstable_mode_per_cm": "176i", "that_mode_mostly_changes": ["Si2–O10"], "free_energy_at_25_C_kJ_per_mol": {"ωB97M-V": 57.7, "PBE0-D3(BJ)": 61.3, "r²SCAN-D4": 51.0, "LC-ωPBE-D3(BJ)": 66.6, "ωB97M-V in C-PCM": 55.3}, "energy_without_thermal_terms_by_ωB97M-V_kJ_per_mol": -25.1, "centre": "Si2", "centre's_charge": 1.83, "centre's_neighbours": [{"atoms": "Si2–O10", "group": "O(Si), which leaves", "length_ang": 2.305, "bond_order": 0.22, "charge": -1.03, "hydrogen_bonds_accepted": 2}, {"atoms": "Si2–O1", "group": "OH", "length_ang": 1.655, "bond_order": 0.75, "charge": -0.9, "hydrogen_bonds_accepted": 0, "angle_from_the_leaving_atom": 81}, {"atoms": "Si2–O3", "group": "OH", "length_ang": 1.648, "bond_order": 0.75, "charge": -0.9, "hydrogen_bonds_accepted": 1, "angle_from_the_leaving_atom": 85}, {"atoms": "Si2–C4", "group": "C(C)(C)", "length_ang": 1.856, "bond_order": 0.73, "charge": -0.43, "angle_from_the_leaving_atom": 85}, {"atoms": "Si2–F12", "group": "F", "length_ang": 1.667, "bond_order": 0.54, "charge": -0.63, "hydrogen_bonds_accepted": 0, "angle_from_the_leaving_atom": 175}]}, {"point": "the products' complex", "molecules": "SiC₆H₇O₂F + SiH₃O⁻ + 3 H₂O", "free_energy_at_25_C_kJ_per_mol": {"ωB97M-V": 30.4, "PBE0-D3(BJ)": 22.2, "r²SCAN-D4": 13.3, "LC-ωPBE-D3(BJ)": 39.2, "ωB97M-V in C-PCM": 25.6}, "energy_without_thermal_terms_by_ωB97M-V_kJ_per_mol": -46.7, "centre": "Si2", "centre's_charge": 1.89, "centre's_neighbours": [{"atoms": "Si2–O10", "group": "O(Si), which leaves", "length_ang": 3.502, "bond_order": 0, "charge": -1.03, "hydrogen_bonds_accepted": 3}, {"atoms": "Si2–O1", "group": "OH", "length_ang": 1.632, "bond_order": 0.78, "charge": -0.95, "hydrogen_bonds_accepted": 0}, {"atoms": "Si2–O3", "group": "OH", "length_ang": 1.62, "bond_order": 0.81, "charge": -0.96, "hydrogen_bonds_accepted": 0}, {"atoms": "Si2–C4", "group": "C(C)(C)", "length_ang": 1.853, "bond_order": 0.73, "charge": -0.47}, {"atoms": "Si2–F12", "group": "F", "length_ang": 1.623, "bond_order": 0.61, "charge": -0.59, "hydrogen_bonds_accepted": 0}]}], "barrier": {"at_25_C_kJ_per_mol": {"ωB97M-V": 57.7, "PBE0-D3(BJ)": 61.3, "r²SCAN-D4": 51.0, "LC-ωPBE-D3(BJ)": 66.6, "ωB97M-V in C-PCM": 55.3}, "range_over_the_methods_kJ_per_mol": 15.6, "that_range_as_percent_of_ωB97M-V's_barrier": 27, "by_ωB97M-V_it_runs": "from the separate reactants to saddle 2", "its_parts_by_ωB97M-V_kJ_per_mol": {"energy_in_a_vacuum": -99.5, "the_continuum": 74.5, "zero_point_energy": 16.2, "thermal_enthalpy": -6.4, "minus_T_times_entropy": 72.9}, "the_same_rise_by_the_structures'_B3LYP-D4_kJ_per_mol": 72.1}, "rates": [{"celsius": 25, "barrier_by_ωB97M-V_kJ_per_mol": 57.7, "log10_of_the_rate_per_second_with_1_mol_per_L_of_etchant": {"ωB97M-V": 2.7, "PBE0-D3(BJ)": 2.1, "r²SCAN-D4": 3.9, "LC-ωPBE-D3(BJ)": 1.1, "ωB97M-V in C-PCM": 3.1}, "log10_of_the_dilute_rate_constant_from_the_separate_reactants_by_ωB97M-V_L_per_mol_s": 2.7}, {"celsius": 80, "barrier_by_ωB97M-V_kJ_per_mol": 70.3, "log10_of_the_rate_per_second_with_1_mol_per_L_of_etchant": {"ωB97M-V": 2.5, "PBE0-D3(BJ)": 1.9, "r²SCAN-D4": 3.5, "LC-ωPBE-D3(BJ)": 1.1, "ωB97M-V in C-PCM": 2.8}}], "net_reaction": {"about": "That bond's reaction with the neutral reagent, between separate molecules in the continuum with no explicit water, each at 1 mol/L but for water, which is pure. Against eight measured equilibria, ωB97M-V's net reactions are 28 kJ/mol (109%) too favourable for the four in which HF replaces a borate's OH, and 6 (47%) off on average for the rest. Against the NBS tables (Wagman et al., J. Phys. Chem. Ref. Data 11, Suppl. 2, 1982), ωB97M-V in SMD hydrates a lone HF 14 kJ/mol (43%) too weakly, and a water 4 kJ/mol (16%) too strongly, which by itself makes the side with HF too high.", "smiles": "F + O[Si](O)(O[SiH3])c1ccccc1 >> O[SiH3] + O[Si](O)(F)c1ccccc1", "free_energy_at_25_C_kJ_per_mol": {"ωB97M-V": -29.3, "PBE0-D3(BJ)": -26.8, "r²SCAN-D4": -31.9, "LC-ωPBE-D3(BJ)": -25.0, "CCSD(T)": -27.3, "ωB97M-V in C-PCM": -26.1}, "energy_without_thermal_terms_by_ωB97M-V_kJ_per_mol": -24.1}, "other_saddles_or_held_points": {"about": "These are the structures' own B3LYP-D4 energies, with no thermal terms, above the reactants' complex. None is on the paths above.", "list": [{"between": ["the reactants' complex", "an adduct"], "is_a_saddle": true, "energy_kJ_per_mol": 91.7, "changing_bonds_ang": ["Si–O 2.20", "F–H 1.29", "O–H 1.09"]}, {"between": ["an adduct", "a side reaction's product"], "is_a_saddle": true, "energy_kJ_per_mol": 132.3, "changing_bonds_ang": ["Si–O 2.43", "O–H 1.78"]}]}, "starts_in_the_search": 6863, "series": ["Si(OH)₂R–OSiH₃, in which what changes is the group R on the centre", "Si(C₆H₅)(OH)₂–OSiH₃ with each etchant"], "structures_ang": {"the separate cluster": ["O -2.459 1.404 0.023", "Si -1.330 0.596 0.899", "O -1.122 1.272 2.387", "O -1.828 -0.916 1.258", "Si -1.733 -2.525 0.921", "C 0.217 0.562 -0.112", "C 0.314 1.187 -1.370", "C 1.500 1.130 -2.109", "C 2.609 0.443 -1.602", "C 2.530 -0.185 -0.354", "C 1.345 -0.126 0.383", "H -3.329 1.577 0.413", "H -0.831 2.196 2.429", "H -3.106 -3.080 0.894", "H -1.080 -2.733 -0.394", "H -0.943 -3.199 1.979", "H -0.545 1.724 -1.779", "H 1.559 1.621 -3.084", "H 3.536 0.398 -2.180", "H 3.395 -0.722 0.045", "H 1.301 -0.623 1.356"], "the reactants' complex": ["O 1.809 0.433 1.855", "Si 1.522 0.918 0.321", "O 2.509 0.177 -0.761", "C -0.262 0.654 -0.135", "C -1.278 0.775 0.836", "C -2.621 0.563 0.506", "C -2.973 0.226 -0.806", "C -1.981 0.112 -1.786", "C -0.639 0.325 -1.451", "O 1.895 2.511 0.255", "Si 1.337 4.037 0.009", "F 1.587 -2.081 2.108", "O 2.276 -2.485 -0.402", "O -0.888 -2.530 1.458", "O -0.362 -3.119 -1.171", "H 1.725 -0.561 2.020", "H 2.480 -0.820 -0.730", "H -1.018 1.030 1.867", "H -3.393 0.657 1.273", "H -4.021 0.055 -1.065", "H -2.252 -0.146 -2.813", "H 0.126 0.225 -2.226", "H 0.061 4.003 -0.746", "H 2.353 4.791 -0.763", "H 1.116 4.704 1.315", "H 2.077 -2.418 0.571", "H 1.411 -2.739 -0.795", "H 0.050 -2.345 1.753", "H -1.308 -1.657 1.415", "H -0.710 -2.369 -1.677", "H -0.629 -2.925 -0.235"], "saddle 1": ["O 2.115 0.697 2.158", "Si 1.706 0.880 0.557", "O 2.876 0.773 -0.622", "C -0.053 0.526 0.047", "C -1.082 0.452 1.005", "C -2.410 0.238 0.625", "C -2.738 0.101 -0.729", "C -1.730 0.183 -1.697", "C -0.402 0.395 -1.309", "O 1.658 2.576 0.612", "Si 0.899 3.773 -0.197", "F 1.925 -1.223 0.561", "O 1.213 -2.700 -1.586", "O 0.081 -2.616 1.832", "O -1.390 -3.096 -0.456", "H 2.253 -0.232 2.393", "H 3.114 -0.144 -0.820", "H -0.845 0.558 2.068", "H -3.193 0.177 1.386", "H -3.776 -0.065 -1.030", "H -1.979 0.080 -2.756", "H 0.372 0.453 -2.079", "H 1.091 3.651 -1.667", "H 1.468 5.071 0.247", "H -0.562 3.781 0.077", "H 0.284 -2.895 -1.340", "H 1.522 -2.134 -0.843", "H 0.783 -2.067 1.397", "H -0.390 -1.998 2.411", "H -0.949 -2.924 0.413", "H -1.861 -2.270 -0.655"], "intermediate 1": ["O 0.787 2.347 2.072", "Si -0.072 1.683 0.780", "O -1.710 2.041 0.501", "C 0.801 0.579 -0.469", "C 0.426 0.562 -1.826", "C 1.072 -0.265 -2.750", "C 2.130 -1.084 -2.338", "C 2.525 -1.077 -0.994", "C 1.856 -0.262 -0.072", "O -0.548 0.327 1.809", "Si -0.338 0.019 3.398", "F 0.338 3.130 -0.175", "O -3.148 0.274 -1.059", "O -0.119 -3.275 -0.934", "O -1.845 -1.675 0.462", "H 1.202 3.193 1.853", "H -1.809 2.856 -0.014", "H -0.389 1.204 -2.172", "H 0.754 -0.269 -3.796", "H 2.645 -1.725 -3.059", "H 3.350 -1.713 -0.663", "H 2.168 -0.286 0.976", "H -0.927 1.066 4.275", "H -1.030 -1.264 3.697", "H 1.093 -0.147 3.768", "H -2.649 0.929 -0.513", "H -2.740 0.328 -1.936", "H 0.622 -2.706 -1.196", "H -0.728 -2.672 -0.437", "H -2.379 -1.128 -0.156", "H -1.338 -0.993 0.967"], "saddle 2": ["O 0.181 2.230 1.030", "Si 0.284 1.438 -0.419", "O 1.762 1.049 -1.037", "C -1.171 0.467 -1.037", "C -2.464 0.702 -0.533", "C -3.558 -0.044 -0.986", "C -3.377 -1.035 -1.956", "C -2.099 -1.274 -2.474", "C -1.008 -0.529 -2.017", "O 0.609 -0.361 0.986", "Si -0.556 -1.284 1.642", "F 0.100 2.829 -1.319", "O 3.863 1.974 0.717", "O 2.464 -1.552 -0.447", "O 2.710 0.215 2.557", "H 0.305 1.633 1.783", "H 2.104 0.137 -0.896", "H -2.623 1.470 0.229", "H -4.555 0.150 -0.579", "H -4.230 -1.620 -2.309", "H -1.952 -2.045 -3.234", "H -0.014 -0.735 -2.425", "H 0.025 -2.176 2.692", "H -1.617 -0.476 2.311", "H -1.236 -2.174 0.658", "H 3.222 1.812 -0.002", "H 3.524 1.394 1.438", "H 1.758 -1.255 0.198", "H 3.281 -1.590 0.073", "H 2.363 0.654 3.348", "H 1.905 -0.007 2.010"], "the products' complex": ["O -1.772 1.644 -1.494", "Si -0.211 1.297 -1.818", "O 0.020 -0.154 -2.500", "C 0.870 1.549 -0.333", "C 2.093 0.859 -0.208", "C 2.887 1.003 0.934", "C 2.471 1.843 1.973", "C 1.265 2.544 1.863", "C 0.473 2.396 0.720", "O -0.980 -2.049 -1.129", "Si -1.360 -3.503 -1.722", "F 0.203 2.380 -2.954", "O -2.757 -0.363 -0.052", "O -1.325 -0.075 2.353", "O 0.408 -1.775 1.103", "H -2.242 0.956 -0.936", "H -0.361 -0.962 -1.984", "H 2.426 0.192 -1.008", "H 3.830 0.456 1.016", "H 3.089 1.954 2.869", "H 0.939 3.203 2.672", "H -0.472 2.942 0.652", "H -0.739 -4.616 -0.941", "H -0.908 -3.674 -3.137", "H -2.834 -3.756 -1.716", "H -2.163 -1.063 -0.450", "H -2.372 -0.215 0.842", "H -0.649 -0.688 1.962", "H -0.905 0.798 2.315", "H -0.091 -1.905 0.240", "H 1.167 -1.220 0.868"]}, "run_times": ["search by a learned potential (OrbMol-v2) plus a model of solvation (31 atoms): 814 s on 32 vCPUs (Intel Xeon).", "convergence of saddles, with the descents to their ends, by B3LYP-D4 in C-PCM water, in PySCF, 10 runs (31 atoms): 136 to 1,405 s each on 16 vCPUs (AMD EPYC, Intel Xeon).", "relaxation of the lowest candidates by B3LYP-D4 in C-PCM water, in PySCF, 3 runs (31 atoms): 507 to 547 s each on 16 vCPUs (AMD EPYC, Intel Xeon).", "vibrations by B3LYP-D4 in C-PCM water, in PySCF, 5 runs (31 atoms): 644 to 1,225 s each on 32 vCPUs (AMD EPYC, Intel Xeon).", "search by a learned potential (OrbMol-v2) plus a model of solvation, 3 runs (10 to 21 atoms): 162 to 300 s each on 16 vCPUs (AMD EPYC, Intel Xeon).", "relaxation of the lowest candidates by B3LYP-D4 in C-PCM water, in PySCF (21 atoms): 355 s on 8 vCPUs (AMD EPYC).", "vibrations by B3LYP-D4 in C-PCM water, in PySCF, 2 runs (17 to 21 atoms): 210 to 444 s each on 16 vCPUs (AMD EPYC).", "relaxation of the lowest candidates by B3LYP-D4 in C-PCM water, in PySCF, 4 runs (2 to 17 atoms): 12 to 779 s each on 4 vCPUs (AMD EPYC, Intel Xeon).", "vibrations by B3LYP-D4 in C-PCM water, in PySCF, 3 runs (2 to 10 atoms): 7 to 75 s each on 4 vCPUs (AMD EPYC, Intel Xeon).", "search by a learned potential (OrbMol-v2) plus a model of solvation, 2 runs (2 to 6 atoms): 11 to 18 s each on 4 vCPUs (AMD EPYC).", "def2-TZVPD single points in PySCF, in four functionals in SMD water, and in ωB97M-V also in C-PCM and a vacuum, 5 runs (31 atoms): 837 to 1,044 s each on 8 vCPUs (AMD EPYC, Intel Xeon).", "def2-TZVPD single points in PySCF, in four functionals in SMD water, and in ωB97M-V also in C-PCM and a vacuum, 5 runs (2 to 21 atoms): 11 to 406 s each on 4 vCPUs (AMD EPYC, Intel Xeon)."]}